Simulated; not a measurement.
{"formula": "Y3Rh4In", "space_group": "R-3m", "property": "relaxed structure and formation energy", "method": {"name": "r²SCAN", "program": "dft", "known_error": "On alloys and other crystals with few anions or none in our tests, it missed measured formation enthalpies by 0.05 eV per atom and volumes by 1.5% on average. Its competing phases and elements may have used any of our builds. Put on one zero, their energies agreed within 0.13 meV per atom in nine of ten, but about one magnetic run in fifty ended in another state."}, "notes": ["A learned potential took the relaxation's first steps, and DFT finished it. No distortion of lower symmetry was looked for, except any that an order of spins or orbitals brings, so the crystal may be unstable against one.", "The hull is built from a list of measured and predicted phases of these elements, in the same method. Most of those were relaxed by a learned potential and then loosely by DFT, which in a few left the potential's cell as it was.", "In our tests the cohesive energies of 22 transition metals missed by 0.4 eV per atom on average, and a compound carries its elements' errors in proportion.", "The states at the Fermi level are averaged over about 0.1 eV.", "A label such as Y1 counts that element's sites, in the structure's order.", "The formation energy is relative to hcp Y (ferromagnetic in r²SCAN, unlike the real metal; the moments lower that metal by about 40 meV per Y atom), fcc Rh and tetragonal In."], "caution": "Some of these results are doubtful; see the notes after them.", "values": {"formation_energy_eV_per_atom": -0.825, "energy_above_hull_meV_per_atom": 17, "cohesive_energy_eV_per_atom": 5.39, "band_gap_eV": 0.0, "states_at_fermi_level_per_eV_per_atom": 0.38, "unenhanced_sommerfeld_coefficient_mJ_per_K2_per_mol_of_atoms": 0.9, "density_g_per_cm3": 8.69, "volume_Å3_per_atom": 18.96, "magnetic_order": "none", "dimensions_of_bonding": 3, "is_polar": false, "nearest_neighbours_Å": {"Y–Rh": 2.81, "Rh–In": 2.88}, "neighbours": {"Y1": "8 Rh (2 at 2.88 and 6 at 2.92 Å) and 6 Y at 3.43 Å", "Y2": "8 Rh at 2.81 to 3.05 Å, 3 In at 3.29 Å and 3 Y at 3.43 Å", "Rh1": "5 Y (1 at 2.81, 3 at 2.87 and 1 at 2.88 Å), 3 In at 2.92 Å and 6 Rh (3 at 3.33 and 3 at 3.39 Å)", "Rh2": "1 In at 2.88 Å, 7 Y (3 at 2.92, 3 at 2.94 and 1 at 3.05 Å) and 6 Rh (3 at 3.33 and 3 at 3.39 Å)", "In": "8 Rh (2 at 2.88 and 6 at 2.92 Å) and 6 Y at 3.29 Å"}, "lowest_mixture_of_other_formulas": [{"formula": "YRh", "space_group": "Pm-3m", "share_of_atoms": 0.5, "formation_energy_eV_per_atom": -0.874, "structure_is_from": "the Materials Project"}, {"formula": "YRh2In", "space_group": "Fm-3m", "share_of_atoms": 0.5, "formation_energy_eV_per_atom": -0.81, "structure_is_from": "the Materials Project"}], "energy_above_that_mixture_meV_per_atom": 17}, "structure": {"cell": {"a": 4.755, "c": 23.229}, "sites": [["Y", "3a", 0, 0, 0], ["Y", "6c", 0, 0, 0.2449], ["Rh", "6c", 0, 0, 0.124], ["Rh", "6c", 0, 0, 0.3761], ["In", "3b", 0, 0, 0.5]], "relaxed_in": "r²SCAN", "before_relaxation": {"source": "a guess, made by putting other elements into another crystal's structure, and relaxing or resizing it with learned potentials", "space_group": "R-3m", "cell": {"a": 4.753, "c": 23.267}, "sites": [["Y", "3a", 0, 0, 0], ["Y", "6c", 0, 0, 0.2459], ["Rh", "6c", 0, 0, 0.1251], ["Rh", "6c", 0, 0, 0.3763], ["In", "3b", 0, 0, 0.5]]}}, "notes_on_the_results": {"notes": ["Learned potentials relaxed some other structures of this formula and put them higher, and DFT didn't calculate them, so one may still be lower. The nearest is in space group P4/mmm, and is estimated to lie about 5 meV per atom higher.", "The relaxed crystal is itself among the listed phases, one built by analogy with a form of Y₃MgRh₄.", "No lower state came from starting with parallel spins."]}, "run_times": {"relaxation_and_ground_state": ["The learned potential PET-MAD, first guess at the structure, which DFT may not use (8 atoms): 10 s on 4 vCPUs (AMD EPYC).", "r²SCAN single point, 5 runs (8 atoms): from 7 s (64 k-points, spin-polarised) to 20 s (784 k-points) on 4 vCPUs (AMD EPYC), summing to 63 s.", "r²SCAN relaxation (8 atoms, 256 k-points, 5 steps): 18 s on 4 vCPUs (AMD EPYC).", "r²SCAN single point with band energies (8 atoms, 320 k-points, bands at 154 k-points): 8 s on 16 vCPUs (AMD EPYC).", "Together these used 8.2 vCPU-minutes."]}}